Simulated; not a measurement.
{"series": "abstraction by a radical, as the crystal changes (reaction: H(g) + F* → HF(g); face: (001)-2×1; cover of the other sites: F)", "what_changes": "the crystal", "about": "These values are gathered from the members' own records, and the series may have further members that aren't given here. A pair of members is compared in the methods that have both. The methods disagree on it if two put it in opposite orders, each by more than any stated margin, and it's otherwise too close to tell if one is within that margin. Signs are counted likewise. A percentage is null where the mean size is within the margin. Agreement between methods doesn't show that they're right.", "quantities": [{"quantity": "the reaction energy, in eV", "methods_and_checks": ["Plane-wave PAW DFT on slabs in the DFT code, with no zero-point terms. A learned potential proposed the structures, r²SCAN+rVV10 converged them, and any other method is a single point on those. This sort of step missed our check against measurements. Against 3 measured activation energies for an H atom to take hydrogen from silicon or diamond, with zero-point terms added and the lowest of our mechanisms for each, r²SCAN+rVV10 was off by 0.15 eV on average (131% of their mean size), and too low in each. Most of that error is diamond's, as silicon has almost no barrier. RPBE has no dispersion term, so can put a state that dispersion binds, as it does a large adsorbed molecule, far too high. The methods' agreement is therefore also counted without it."], "members": [{"member": "Ge, at a surface Ge atom", "r²SCAN+rVV10": -1.33, "HSE06-D3(BJ)": -1.43, "rev-vdW-DF2": -1.55, "RPBE": -1.55}, {"member": "Si, at a surface Si atom", "r²SCAN+rVV10": -0.24, "HSE06-D3(BJ)": -0.35, "rev-vdW-DF2": -0.4, "RPBE": -0.48, "ωB97M-V": -0.16}], "agreement": {"margin": 0.03, "all methods but RPBE": {"on_each_member's_sign": {"agree": 2, "disagree": 0}, "on_each_pair's_order": {"agree": 1, "disagree": 0}}, "all methods": {"on_each_member's_sign": {"agree": 2, "disagree": 0}, "on_each_pair's_order": {"agree": 1, "disagree": 0}}, "HSE06-D3(BJ) against r²SCAN+rVV10": {"on_each_member's_sign": {"agree": 2, "disagree": 0}, "on_each_pair's_order": {"agree": 1, "disagree": 0}, "mean_difference": -0.105, "mean_absolute_difference_as_percent_of_the_mean_size": 13.4, "mean_absolute_difference_in_changes_between_members_as_percent_of_their_mean_size": 0.9}, "rev-vdW-DF2 against r²SCAN+rVV10": {"on_each_member's_sign": {"agree": 2, "disagree": 0}, "on_each_pair's_order": {"agree": 1, "disagree": 0}, "mean_difference": -0.19, "mean_absolute_difference_as_percent_of_the_mean_size": 24.2, "mean_absolute_difference_in_changes_between_members_as_percent_of_their_mean_size": 5.5}, "RPBE against r²SCAN+rVV10": {"on_each_member's_sign": {"agree": 2, "disagree": 0}, "on_each_pair's_order": {"agree": 1, "disagree": 0}, "mean_difference": -0.23, "mean_absolute_difference_as_percent_of_the_mean_size": 29.3, "mean_absolute_difference_in_changes_between_members_as_percent_of_their_mean_size": 1.8}}}]}